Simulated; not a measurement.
{"formula": "VMo2B2", "space_group": "P4/mbm", "property": "Bader charges", "method": {"name": "r²SCAN, with Bader's analysis of the density", "program": "our DFT code", "known_error": "In our tests on over 100 crystals, our DFT code's and VASP's mean charges of an element differed by 0.01 e in the median, and by about 0.3 e at most, in perchlorates, where our DFT code's match a calculation with all the electrons."}, "notes": ["A Bader charge is not an oxidation state: in a salt it's usually smaller, and in an alloy it also counts how the atoms share the space.", "Our own script averages the atoms' charges, and gives any maximum of the density on a bond between two like atoms of a non-metal or metalloid to those atoms.", "Electrons between the atoms, as in an electride, count as an atom's unless the density has a maximum there."], "structure": {"cell": {"a": 5.877, "c": 3.122}, "sites": [["V", "2a", 0, 0, 0], ["Mo", "4h", 0.1783, 0.6783, 0.5], ["B", "4g", 0.3872, 0.8872, 0]], "relaxed_in": "r²SCAN", "starting_structure": "a calculated one from the Open Quantum Materials Database"}, "values": {"mean_charges_e": {"V": 0.95, "Mo": 0.55, "B": -1.02}, "mean_basin_volumes_Å3": {"V": 9.3, "Mo": 13.2, "B": 9.1}}, "ground_state": {"method": "r²SCAN", "program": "our DFT code", "energy_above_hull_meV_per_atom": 0, "magnetic_order": "none"}, "run_times": {"this_property": ["Our DFT code, r²SCAN single point with Bader charges (10 atoms, 784 k-points): 24 s on 4 vCPUs (AMD EPYC)."]}}